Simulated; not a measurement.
{"formula": "Rb2HgIn2I6", "space_group": "P-1", "property": "orbital make-up of the electronic states", "method": {"name": "r²SCAN+rVV10, with Löwdin's projections of the states", "program": "our DFT code", "known_error": "In our tests on 61 crystals, our DFT code and VASP agreed within 0.05 eV on a centre and 1 point on a share nine times in ten, but another choice of orbitals often changes a share by 10 to 60% of itself, and typically moves a centre by 0.1 eV, or by 0.3 for an early metal's d and 0.7 for a metal's p."}, "notes": ["Our DFT code projects the states on free atoms' orbitals, made orthogonal by Löwdin's method, and our own script averages over energy, so counts and shares are approximate.", "A shell's centre is the mean energy of the middle 80% of its filled states, over all its element's atoms, and its marks are the means around their 10% and 90% points. Its count includes its share of the bonds, so a formally empty shell has one too.", "Energies are from the valence-band top, and states are counted down to −17 eV. A shell may have gaps between its marks, so its centre is a mean and needn't be a level. Weight in a distant band can pull a mark far out, and the centre too.", "The shares of the highest filled and the lowest empty state are means over any states that are degenerate with them. Those within 0.3 eV can differ, since a flatter band nearby can outweigh that state.", "The rest of the states lies in shells that aren't named, such as most elements' outer s, or in no orbital, as between the atoms. Most metals' empty p shells aren't projected on, so their neighbours' counts and shares take in part of that weight.", "These states are calculated without spin–orbit coupling, which would split Hg 5d, I 5p, In 5p and Rb 4p.", "The remaining notes are on the crystal's structure and ground state.", "The gap of a halide in r²SCAN+rVV10 is typically 25 to 35% too narrow, by our tests."], "caution": "The crystal's structure or ground state is in some doubt; see the notes after the results.", "values": {"filled_shells": {"Rb 4p": {"electrons_per_atom": 6.0, "centre_eV": -10.42, "lower_mark_eV": -10.5, "upper_mark_eV": -10.4}, "Hg 5d": {"electrons_per_atom": 9.9, "centre_eV": -6.08, "lower_mark_eV": -6.7, "upper_mark_eV": -5.7}, "In 5s": {"electrons_per_atom": 1.4, "centre_eV": -4.38, "lower_mark_eV": -9.0, "upper_mark_eV": -0.3}, "In 5p": {"electrons_per_atom": 1.7, "centre_eV": null, "lower_mark_eV": null, "upper_mark_eV": -0.4}, "I 5p": {"electrons_per_atom": 5.4, "centre_eV": -1.62, "lower_mark_eV": -3.2, "upper_mark_eV": -0.6}}, "shares_within_0.3_eV_of_the_valence_band_top_percent": {"I 5p": 55, "In 5p": 20, "In 5s": 20, "the rest": 5}, "shares_within_0.3_eV_of_the_conduction_band_bottom_percent": {"In 5s": 40, "I 5p": 33, "In 5p": 4, "Hg 5d": 1, "the rest": 22}, "shares_of_the_highest_filled_state_percent": {"I 5p": 53, "In 5p": 22, "In 5s": 21, "the rest": 4}, "shares_of_the_lowest_empty_state_percent": {"In 5s": 38, "I 5p": 26, "In 5p": 4, "the rest": 31}}, "structure": {"cell": {"a": 5.173, "b": 9.803, "c": 10.572, "alpha": 104.94, "beta": 118.38, "gamma": 87.75}, "sites": [["Rb", "2i", 0.4211, 0.2894, 0.6573], ["Hg", "1a", 0, 0, 0], ["In", "2i", 0.2509, 0.8158, 0.8636], ["I", "2i", 0.0932, 0.4392, 0.3301], ["I", "2i", 0.3555, 0.9025, 0.6482], ["I", "2i", 0.7648, 0.6969, 1.0435]], "relaxed_in": "r²SCAN+rVV10", "starting_structure": "a calculated one from the Alexandria database"}, "ground_state": {"method": "r²SCAN+rVV10", "program": "our DFT code", "energy_above_hull_meV_per_atom": 0, "magnetic_order": "none"}, "notes_on_the_results": {"notes": ["Part of In 5p lies far down, among the s bands, which pull its lower mark down to −11.9 eV, and can pull its centre too, which comes out at −3.71 eV, so neither is given as a value.", "The highest energy at which Rb 4p holds most of the states is −10.31 eV, and the next band begins 3.40 eV above that.", "The remaining notes are on the crystal's structure and ground state.", "The crystal's relaxation moved far from the starting structure."]}, "run_times": {"this_property": ["Our DFT code, r²SCAN+rVV10 single point with density of states (11 atoms, 45 k-points, 462-point k-mesh for the density of states): 1.7 min on 16 vCPUs (Intel Xeon)."]}}